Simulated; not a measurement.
{"formula": "C9H17NO2", "space_group": "P-1", "property": "Bader charges", "method": {"name": "r²SCAN+rVV10, with Bader's analysis of the density", "program": "our DFT code", "known_error": "In our tests on over 100 crystals, our DFT code's and VASP's mean charges of an element differed by 0.01 e in the median, and by about 0.3 e at most, in perchlorates, where our DFT code's match a calculation with all the electrons."}, "notes": ["Sites are numbered by element in the order of the structure's list, and are given only where an element's atoms differ by 0.05 e or more.", "A Bader charge is not an oxidation state: in a salt it's usually smaller, and in an alloy it also counts how the atoms share the space.", "Our own script averages the atoms' charges, and gives any maximum of the density on a bond between two like atoms of a non-metal or metalloid to those atoms.", "The remaining notes are on the crystal's structure and ground state.", "In a crystal of molecules, the gap in r²SCAN+rVV10 was typically 35 to 45% narrower than by G₀W₀ in our tests."], "values": {"mean_charges_e": {"C": 0.24, "H": 0.1, "O": -1.24, "N": -1.37}, "charges_of_unlike_sites_e": {"C1": 0.02, "C2": 0.02, "C3": 0.03, "C4": 0.03, "C5": 0.03, "C6": 0.01, "C7": 0.02, "C8": 0.51, "C9": 1.53, "H1": -0.01, "H2": 0.0, "H3": -0.01, "H4": -0.01, "H5": 0.51, "H6": 0.03, "H7": -0.02, "H8": 0.01, "H9": -0.01, "H10": -0.01, "H11": 0.5, "H12": 0.63, "H13": 0.0, "H14": 0.01, "H15": -0.01, "H16": 0.01, "H17": 0.03, "O1": -1.2, "O2": -1.28}, "mean_basin_volumes_Å3": {"C": 7.5, "H": 6.0, "O": 16.2, "N": 16.2}}, "structure": {"cell": {"a": 6.587, "b": 7.08, "c": 10.818, "alpha": 79.96, "beta": 73.98, "gamma": 71.24}, "sites": [["C", "2i", 0.0279, 0.1439, 0.3033], ["C", "2i", 0.0909, 0.7419, 0.5762], ["C", "2i", 0.115, 0.9464, 0.7451], ["C", "2i", 0.1646, 0.5133, 0.6014], ["C", "2i", 0.2778, 0.4577, 0.8183], ["C", "2i", 0.3428, 0.8111, 0.7571], ["C", "2i", 0.3468, 0.4181, 0.6746], ["C", "2i", 0.356, 0.6217, 0.8503], ["C", "2i", 0.3718, 0.2668, 0.8974], ["H", "2i", -0.0198, 0.7788, 0.5109], ["H", "2i", 0.0238, 1.0072, 0.8374], ["H", "2i", 0.0196, 0.4633, 0.6539], ["H", "2i", 0.1006, 0.2419, 0.2263], ["H", "2i", 0.0657, 0.2351, 0.9895], ["H", "2i", 0.098, 0.498, 0.8506], ["H", "2i", 0.1399, 0.0766, 0.6779], ["H", "2i", 0.168, 0.0199, 0.3238], ["H", "2i", 0.2328, 0.7948, 0.522], ["H", "2i", 0.2198, 0.4498, 0.5082], ["H", "2i", 0.296, 0.0462, 0.0302], ["H", "2i", 0.309, 0.716, 0.0232], ["H", "2i", 0.3969, 0.256, 0.6688], ["H", "2i", 0.4265, 0.8988, 0.7885], ["H", "2i", 0.4449, 0.7674, 0.662], ["H", "2i", 0.4946, 0.4649, 0.6264], ["H", "2i", 0.4694, 0.4453, 0.148], ["O", "2i", 0.2302, 0.6632, 0.9788], ["O", "2i", 0.4234, 0.8027, 0.1159], ["N", "2i", 0.2327, 0.1759, 0.9772]], "relaxed_in": "r²SCAN+rVV10", "starting_structure": "a measured one from the Crystallography Open Database"}, "ground_state": {"method": "r²SCAN+rVV10", "program": "our DFT code", "energy_above_hull_meV_per_atom": 89, "magnetic_order": "none"}, "notes_on_the_results": {"notes": ["The basins leave out 5% of the cell, where the density is under 0.001 electrons per bohr³.", "The remaining notes are on the crystal's structure and ground state.", "Its volume ends 8% smaller than in the measured structure from which it began. The calculation leaves out thermal and zero-point expansion."]}, "run_times": {"this_property": ["Our DFT code, r²SCAN+rVV10 single point with Bader charges (58 atoms, 96 k-points): 29 s on 16 vCPUs (AMD EPYC)."]}}